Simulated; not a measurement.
{"formula": "Na2Ga2GeS6", "space_group": "Fdd2", "property": "relaxed structure and ground state", "method": {"name": "AM05", "program": "VASP 6.6.1", "in_general": "The crystal is relaxed with density functional theory in VASP, a plane-wave PAW code, using AM05, a GGA functional, with spin. DFT starts from a learned potential's guess (PET-MAD or PET-OMat) where that lies near the starting structure, and from the starting structure too where the guess goes far. A few collinear magnetic orders are tried wherever a moment survives, and the relaxation keeps the starting symmetry unless such an order lowers it. All this is at 0 K, for perfectly ordered crystals, without zero-point energy, spin–orbit coupling, a Hubbard U or long-range dispersion forces. VASP gives the energies, forces and stresses, and our own optimiser moves the atoms and the cell, with the stress corrected for the finite cutoff."}, "values": {"volume_Å3_per_atom": 24.08, "density_g_per_cm3": 2.82, "band_gap_eV": 2.77, "least_direct_gap_eV": 2.77, "magnetic_order": "none"}, "structure": {"cell": {"a": 12.54, "b": 22.7, "c": 7.446}, "sites": [["Na", "16b", 0.0857, 0.206, 0], ["Ga", "16b", 0.1077, 0.1176, 0.5341], ["Ge", "8a", 0, 0, 0.2556], ["S", "16b", 0.0497, 0.4254, 0.583], ["S", "16b", 0.0673, 0.3614, 0.0621], ["S", "16b", 0.1106, 0.2739, 0.6761]], "relaxed_in": "AM05", "starting_structure": "a measured one from the Crystallography Open Database", "before_relaxation": {"space_group": "Fdd2", "cell": {"a": 12.405, "b": 22.73, "c": 7.274}, "sites": [["Na", "16b", 0.0814, 0.2052, 0], ["Ga", "16b", 0.1151, 0.1153, 0.5307], ["Ge", "8a", 0, 0, 0.259], ["S", "16b", 0.0478, 0.4241, 0.5792], ["S", "16b", 0.0608, 0.3635, 0.0667], ["S", "16b", 0.1069, 0.2725, 0.6837]]}}, "measured": ["Measured at an unlisted temperature: a = 12.405 Å, b = 22.730 Å and c = 7.274 Å (Yohannan and Vidyasagar, Journal of Solid State Chemistry, 2016; COD 1561497). The relaxed volume is 3.3% larger. In the measured cell, the relaxed fractional coordinates put every atom within 0.12 Å of its measured place."], "notes_on_the_results": {"notes": ["Relaxed Na₂Ga₂GeS₆: space group Fdd2, 22 atoms in the primitive cell, 24.08 Å³ per atom, 2.82 g/cm³", "Neighbours: Na has 6 S (4 at 2.83 to 2.95 and 2 at 3.49 to 3.57 Å) [1 more S at 4.08 Å]. Ga has 4 S at 2.25 to 2.31 Å [GaS₄ tetrahedron, angles 101 to 116°]. Ge has 4 S (2 at 2.22 and 2 at 2.23 Å) [GeS₄ tetrahedron]. S1 has 1 Ge at 2.22 Å, 1 Ga at 2.30 Å (Ge–S–Ga 102°) and 2 Na at 2.95 and 3.49 Å. S2 has 2 Ga at 2.25 and 2.28 Å (108° apart) and 2 Na at 2.84 and 3.57 Å. S3 has 1 Ge at 2.23 Å, 1 Ga at 2.31 Å (Ge–S–Ga 107°) and 2 Na at 2.83 and 2.88 Å. The shortest Ga–Ge distance is 3.50 Å, Ga–Ga 3.66 Å and Na–Ga 3.93 Å.", "Elemental S couldn't be calculated in AM05, so there is no formation energy.", "Magnetism: no moments survive from a start with parallel spins.", "Band gap (AM05): 2.77 eV, direct, at Γ."]}, "run_times": {"this_calculation": ["VASP, AM05 single point, 2 runs (22 atoms): 43 s (15 k-points, spin-polarised, light settings) and 1.9 min (48 k-points) on 32 vCPUs.", "The learned potential PET-OMat, finite-difference Hessian to precondition DFT's relaxation (22 atoms): 12 s on 4 vCPUs (AMD EPYC).", "VASP, AM05 relaxation (22 atoms, 15 k-points, 3 steps): 3.8 min on 32 vCPUs (AMD EPYC).", "VASP, AM05 single point with band energies (22 atoms, 20 k-points, bands at 31 k-points): 2.8 min on 32 vCPUs (AMD EPYC).", "Together these used 4.9 vCPU-hours."]}}